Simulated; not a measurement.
{"formula": "Ho2Au", "space_group": "Pnma", "property": "relaxed structure and formation energy", "method": {"name": "r²SCAN", "program": "our DFT code", "known_error": "On compounds of trivalent lanthanides with 4f in the core in our tests, it missed measured volumes by 1.5% and five formation enthalpies by 0.1 eV per atom on average. Its competing phases and elements may have used one too. Put on one zero, their energies agreed within 0.13 meV per atom in nine of ten, but about one magnetic run in fifty ended in another state."}, "notes": ["A learned potential took the relaxation's first steps, and DFT finished it. No distortion of lower symmetry was looked for, except any that an order of spins or orbitals brings, so the crystal may be unstable against one.", "The values with spin–orbit coupling rest on a further run, with no atom moved. All the others leave it out. The coupling's change in the states at the Fermi level is from a coarse mesh of k-points, which in our tests left it up to 0.06 per eV per atom off.", "The hull is built from a list of measured and predicted phases of these elements, in the same method. Most of those were relaxed by a learned potential and then loosely by DFT, which in a few left the potential's cell as it was.", "The states at the Fermi level are averaged over about 0.1 eV.", "A label such as Ho1 counts that element's sites, in the structure's order.", "Our list of phases has no other structure of this formula, so none was compared.", "Ho is calculated as trivalent, with its 4f electrons held in the core, so their moment and levels are left out. Its PAW file is pslibrary's, regenerated with an added f projector that was set by agreement with VASP.", "Its values with spin–orbit coupling are our DFT code's without it, plus the changes that VASP finds in r²SCAN, since our DFT code can't add it with our PAW files that hold 4f electrons in the core."], "structure": {"cell": {"a": 7.036, "b": 4.922, "c": 8.818}, "sites": [["Ho", "4c", 0.0114, 0.25, 0.175], ["Ho", "4c", 0.1482, 0.25, 0.583], ["Au", "4c", 0.2428, 0.25, 0.9037]], "relaxed_in": "r²SCAN", "before_relaxation": {"source": "a measured one from the Crystallography Open Database", "space_group": "Pnma", "cell": {"a": 7.025, "b": 4.892, "c": 8.848}, "sites": [["Ho", "4c", 0.013, 0.25, 0.183], ["Ho", "4c", 0.155, 0.25, 0.567], ["Au", "4c", 0.25, 0.25, 0.889]]}}, "values": {"formation_energy_eV_per_atom": -0.733, "energy_above_hull_meV_per_atom": 0, "band_gap_eV": 0.0, "states_at_fermi_level_per_eV_per_atom": 0.83, "unenhanced_sommerfeld_coefficient_mJ_per_K2_per_mol_of_atoms": 1.96, "density_g_per_cm3": 11.46, "volume_Å3_per_atom": 25.45, "magnetic_order_without_4f_moments": "none", "formation_energy_with_spin_orbit_eV_per_atom": -0.742, "band_gap_with_spin_orbit_eV": 0.0, "states_at_fermi_level_with_spin_orbit_per_eV_per_atom": 0.77, "dimensions_of_bonding": 3, "is_polar": false, "nearest_neighbours_Å": {"Ho–Au": 2.86}, "neighbours": {"Ho1": "5 Au (1 at 2.89, 2 at 3.12 and 2 at 3.62 Å) and 8 Ho at 3.42 to 3.76 Å", "Ho2": "4 Au (1 at 2.86, 1 at 2.91 and 2 at 3.02 Å) and 8 Ho at 3.42 to 3.72 Å", "Au": "9 Ho (7 at 2.86 to 3.12 and 2 at 3.62 Å)"}, "lowest_mixture_of_other_formulas": [{"formula": "Ho5Au2", "space_group": "C2/c", "share_of_atoms": 0.778, "formation_energy_eV_per_atom": -0.592, "structure_is_from": "Alexandria"}, {"formula": "HoAu", "space_group": "Cmcm", "share_of_atoms": 0.222, "formation_energy_eV_per_atom": -0.986, "structure_is_from": "the Materials Project"}], "energy_above_that_mixture_meV_per_atom": -54}, "measured": ["Measured at an unlisted temperature: a = 7.025 Å, b = 4.892 Å and c = 8.848 Å (McMasters et al., Journal of the Less Common Metals, 1971; COD 1510181). The relaxed volume is 0.4% larger. In the measured cell, the relaxed fractional coordinates put every atom within 0.15 Å of its measured place.", "Measured: volume 25.34 Å³/atom (diffraction)."], "notes_on_the_results": {"notes": ["The formation energy is relative to hcp Ho (with weak ferromagnetic 5d moments in r²SCAN; another order or stacking of that metal may lie slightly lower) and fcc Au.", "The relaxed crystal is itself among the listed phases, one from the Materials Project, and the Materials Project or the COD lists a sample in its space group.", "Formation energies here have false steps from one lanthanide to the next. The energy above the hull mostly cancels these steps. These calculations overstate the lanthanides' contraction. In our r²SCAN tests against measured cells, insulators' volumes were typically 2% too large with Pr or Nd and 1 to 2% too small with Dy to Tm, against 0.5% too large with Y, La or Lu.", "No lower state came from starting with parallel or opposed spins.", "In r²SCAN the crystal came out without moments, but a metal with much Ho can have a lower state with weak 5d moments, as the element has. Its formation energy, and any height above the hull, would then be slightly too high."]}, "run_times": {"relaxation_and_ground_state": ["The learned potential PET-OMat, first guess at the structure, which DFT may not use (12 atoms): 7 s on 4 vCPUs (Intel Xeon).", "Our DFT code, r²SCAN single point, 14 runs (12 atoms): from 20 s (120 k-points, light settings) to 85 s (120 k-points, spin-polarised, light settings) on 4 vCPUs (AMD EPYC), summing to 10 min.", "Our DFT code, r²SCAN single point, 2 runs (12 atoms, 120 k-points, spin-polarised, light settings): 18 to 21 s each on 16 vCPUs (AMD EPYC).", "Our DFT code, r²SCAN relaxation (12 atoms, 120 k-points, 5 steps): 20 s on 16 vCPUs (AMD EPYC).", "Our DFT code, r²SCAN single point with band energies (12 atoms, 144 k-points, bands at 162 k-points): 21 s on 16 vCPUs (AMD EPYC)."]}}